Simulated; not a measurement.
{"formula": "PdGa8", "space_group": "I4/mmm", "property": "orbital make-up of the electronic states", "method": {"name": "r²SCAN, with Löwdin's projections of the states", "program": "our DFT code", "known_error": "In our tests on 61 crystals, our DFT code and VASP agreed within 0.05 eV on a centre and 1 point on a share nine times in ten, but another choice of orbitals often changes a share by 10 to 60% of itself, and typically moves a centre by 0.1 eV, or by 0.3 for an early metal's d and 0.7 for a metal's p."}, "notes": ["Our DFT code projects the states on free atoms' orbitals, made orthogonal by Löwdin's method, and our own script averages over energy, so counts and shares are approximate.", "A shell's centre is the mean energy of the middle 80% of its filled states, over all its element's atoms, and its marks are the means around their 10% and 90% points. Its count includes its share of the bonds, so a formally empty shell has one too.", "Energies are from the Fermi level, and states are counted down to −12 eV, or −17 for Ga 4s and Ga 4p. A shell may have gaps between its marks, so its centre is a mean and needn't be a level. Weight in a distant band can pull a mark far out, and the centre too.", "Densities of states are of both spins, and are converged to about 5%, except beside narrow peaks and in dips. Those at the Fermi level are averaged over about 0.1 eV, so beside a steep edge they take in its tail.", "The rest of the states lies in shells that aren't named, such as most elements' outer s, or in no orbital, as between the atoms. Most metals' empty p shells aren't projected on, so their neighbours' counts and shares take in part of that weight."], "structure": {"cell": {"a": 10.85, "c": 2.706}, "sites": [["Pd", "2a", 0, 0, 0], ["Ga", "8h", 0.3477, 0.3477, 0], ["Ga", "8i", 0.3321, 0, 0]], "relaxed_in": "r²SCAN", "starting_structure": "a calculated one from the Alexandria database"}, "values": {"filled_shells": {"Pd 4d": {"electrons_per_atom": 9.3, "centre_eV": -3.5, "lower_mark_eV": -5.6, "upper_mark_eV": -1.9}, "Ga 4s": {"electrons_per_atom": 1.2, "centre_eV": -5.46, "lower_mark_eV": -10.0, "upper_mark_eV": -1.1}, "Ga 4p": {"electrons_per_atom": 1.8, "centre_eV": -4.34, "lower_mark_eV": -9.2, "upper_mark_eV": -0.7}}, "states_at_the_fermi_level_per_eV_per_atom": 0.42, "mean_states_per_eV_per_atom_in_ranges_from_the_fermi_level": {"−1.5 to 0 eV": 0.38, "−0.3 to 0 eV": 0.35, "0 to 0.3 eV": 0.42, "0 to 1.5 eV": 0.39}, "shares_at_the_fermi_level_percent": {"Ga 4p": 65, "Ga 4s": 25, "Pd 4d": 6, "the rest": 4}, "states_at_the_fermi_level_per_eV_per_atom_of_its_element": {"Pd 4d": 0.24, "Ga 4s": 0.12, "Ga 4p": 0.31}}, "ground_state": {"method": "r²SCAN", "program": "our DFT code", "energy_above_hull_meV_per_atom": 187, "magnetic_order": "none"}, "notes_on_the_results": {"notes": ["Within 1.5 eV of the Fermi level the density of states, per eV and atom and averaged over about 0.1 eV, is highest (0.45) at +0.30 eV. Within 1.5 eV of the Fermi level it is lowest (0.34) at −1.15 eV."]}, "run_times": {"this_property": ["Our DFT code, r²SCAN single point with density of states (9 atoms, 13×13×13 k-mesh, 25×25×25 k-mesh for the density of states): 43 s on 16 vCPUs (AMD EPYC)."]}}